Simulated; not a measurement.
{"material": "amorphous Si₈₀Ge₁₂P₈ oxide", "nominal_atomic_percent": {"Ge": 3.95, "O": 67.11, "P": 2.63, "Si": 26.32}, "how_its_cells_were_made": "The learned potential PET-MAD-S 1.6 cooled 6 melts of about 99 atoms (starting temperature 4400 to 4500 K) at 97 to 99 K/ps, with its pressure corrected to DFT's, to 45% of their starting temperature, and then to 300 K in a few ps. VASP, in r²SCAN+rVV10 without spin, then relaxed each glass's atoms and volume at 0 K. Springs kept the hot anions from pairing. So fast a quench leaves more disorder than a real glass has, and the composition may really crystallise or unmix.", "cell": "Number 6 of 6. One cell's values scatter about the glass's.", "atoms_in_the_cell": {"Ge": 3, "O": 68, "P": 4, "Si": 26}, "structure": {"method": "A learned potential's quench, last relaxed in r²SCAN+rVV10 by our DFT code.", "cubic_cell_side_angstrom": 11.39, "positions_angstrom": {"Ge": [[6.85, 3.88, 6.13], [1.12, 6.9, 7.32], [4.02, 8.33, 1.61]], "O": [[1.1, 8.9, 4.04], [11.27, 10.02, 6.03], [0.66, 3.34, 7.65], [10.4, 10.59, 10.16], [10.14, 8.38, 8.72], [6.73, 0.32, 4.31], [7.88, 5.15, 5.52], [7.9, 7.05, 3.56], [7.49, 8.78, 5.44], [5.08, 2.03, 10.77], [7.68, 5.45, 0.68], [1.2, 5.81, 0.49], [6.32, 3.14, 1.42], [2.07, 5.52, 6.91], [7.3, 2.19, 6.0], [5.29, 5.42, 2.64], [0.45, 4.23, 5.23], [2.78, 9.54, 2.29], [3.27, 7.0, 2.73], [0.78, 4.84, 2.7], [11.34, 1.47, 9.3], [9.41, 10.68, 7.71], [3.29, 5.02, 4.18], [5.55, 8.81, 10.18], [2.99, 7.81, 0.21], [4.76, 1.01, 1.96], [8.96, 3.17, 1.22], [9.89, 8.48, 4.35], [5.6, 8.64, 1.79], [3.85, 2.5, 3.79], [9.22, 11.32, 5.07], [3.99, 10.5, 11.24], [0.78, 8.11, 1.72], [6.88, 0.77, 0.27], [5.24, 4.02, 5.56], [2.04, 8.31, 7.73], [7.36, 1.87, 9.22], [8.14, 9.84, 3.13], [9.7, 6.46, 10.58], [5.69, 11.18, 9.41], [1.2, 0.17, 11.29], [8.03, 9.47, 9.68], [2.75, 3.22, 6.03], [4.98, 9.65, 5.82], [7.27, 6.87, 9.8], [2.14, 1.13, 2.28], [0.17, 7.34, 5.94], [3.54, 11.3, 4.14], [1.23, 3.31, 0.67], [10.89, 1.18, 6.69], [2.71, 10.68, 6.6], [4.87, 0.9, 6.11], [3.81, 9.82, 8.78], [9.97, 5.52, 3.93], [6.99, 4.09, 7.83], [10.43, 2.95, 3.43], [8.31, 4.33, 9.93], [3.06, 4.7, 1.72], [9.46, 2.92, 8.07], [10.91, 1.35, 1.45], [1.28, 10.64, 8.81], [0.53, 7.91, 10.56], [0.12, 6.24, 8.59], [6.5, 8.5, 7.78], [6.96, 10.98, 6.82], [7.75, 4.41, 3.11], [0.5, 10.53, 2.25], [8.69, 1.06, 2.76]], "P": [[3.86, 5.58, 2.83], [1.53, 4.55, 1.36], [1.32, 9.28, 2.58], [4.69, 10.11, 10.02]], "Si": [[0.38, 0.04, 9.91], [9.74, 2.15, 2.2], [6.3, 1.11, 10.16], [0.9, 0.57, 1.43], [3.84, 3.64, 4.91], [4.0, 10.97, 5.66], [11.08, 4.36, 3.83], [1.46, 7.41, 0.37], [8.35, 5.57, 4.02], [2.4, 9.87, 7.97], [11.25, 8.68, 5.13], [8.21, 5.8, 10.59], [5.7, 1.76, 0.9], [8.04, 3.27, 8.76], [10.92, 2.23, 7.94], [8.21, 11.32, 3.78], [6.48, 0.81, 5.85], [3.57, 1.1, 3.04], [10.17, 11.17, 6.36], [7.63, 4.07, 1.55], [10.78, 7.22, 9.65], [6.46, 9.46, 6.47], [9.48, 9.82, 9.07], [8.3, 8.53, 4.07], [1.46, 4.08, 6.47], [6.88, 8.38, 9.35]]}}, "density": {"method": "The volume that VASP's r²SCAN+rVV10 gave after the learned potential's quench.", "known_error": "It was 4% from the measured density (root mean square) in 45 oxide glasses and dense films.", "g_per_cm3": 2.43}, "thermal_conductivity": {"method": "Calculated by the harmonic theory of Allen and Feldman, in r²SCAN+rVV10 without spin, by our plane-wave PAW DFT code. That relaxed the cell's atoms again at its volume, to 0.003 eV/Å, and found its force constants by perturbation theory, at 500 eV and Γ. They were interpolated to 4×4×4 wavevectors, with the long-ranged forces of the Born charges. A mode's diffusivity sums its couplings to the others by the heat flux, and we gave that sum's delta function a Gaussian's standard deviation of 1.5 meV, which is four spacings of the lower half of the modes. The modes have Bose–Einstein statistics, and the structure is frozen at every temperature. Anharmonicity, the long free paths of sound waves, any electrons' heat and a film's interfaces are left out.", "known_error": "It usually reads low, and it failed its check on films. For about 55 bulk oxide glasses at room temperature, it gave a median 0.8 of the measured value, and 0.65 to 1.1 for eight in ten. About a quarter of those were measured as diffusivities, which we multiplied by our own heat capacities. For 19 oxide and nitride films the median was 0.8 too, but that range was 0.5 to 1.6, and it predicted the changes between one laboratory's films no better than assuming none. In–Zn and In–Ga–Zn oxides read 0.45 to 0.75, and no oxide of Hf or Zr could be checked. Other temperatures are nearly unchecked, and the cold values can be much lower still, as Si₃N₄'s was at 100 K.", "at_300_k_w_per_m_k": 0.843, "along_x_y_and_z_at_300_k_w_per_m_k": [0.836, 0.863, 0.829], "by_temperature_w_per_m_k": {"100 K": 0.443, "150 K": 0.602, "200 K": 0.709, "250 K": 0.786, "300 K": 0.843, "400 K": 0.922, "500 K": 0.973, "600 K": 1.01}}, "dielectric_response": {"method": "Perturbation theory in r²SCAN+rVV10 by our DFT code, on a shifted 2×2×2 mesh, with the ions' part from the harmonic modes at Γ. One soft mode can dominate that part in a cell.", "known_error": "These weren't themselves checked against measurements. In 356 oxide cells both constants were a median 2% above those of a method in VASP, whose static constant erred by about 25% against measured oxides. That one was 1.6 to 1.8 times too high for five of nine films with much La or Zr, and only 0.4 to 0.6 of the four highest measured constants, those of Nb₂O₅, SrTa₂O₆, LaLuO₃ and a bismuth borate.", "electronic_dielectric_constant": 2.22, "static_dielectric_constant": 4.2, "mean_born_charges_e": {"Ge": 3.16, "O": -1.59, "P": 3.39, "Si": 3.28}}, "run_times": ["r²SCAN+rVV10 relaxation, perturbation theory with a field and Allen–Feldman sums in our DFT code (101 atoms): 530 s on 16 vCPUs (Intel Xeon)."]}